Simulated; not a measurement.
{"formula": "C8H6CrO4", "space_group": "P-1", "property": "refractive index and optical absorption", "method": {"name": "r²SCAN+rVV10 by independent particles, moved to HSE06's gap, without excitons, local fields, phonons or spin–orbit coupling", "program": "dft", "known_error": "In our tests on three crystals of molecules or rare-gas atoms the refractive index was 6 to 9% too high, partly because their relaxed cells are denser than the measured ones."}, "notes": ["The onsets rest on HSE06's gap, which is too narrow in such crystals, and leave out excitons, which lower a real edge and so take back much of that error, or reverse it. In our two tests, that gap lay 0.3 and 0.4 eV above the measured edge of absorption.", "Coordinates of k are in the reciprocal axes of the conventional cell.", "The remaining notes are on the crystal's structure and ground state.", "In a crystal of molecules, the gap in r²SCAN+rVV10 was typically 35 to 45% narrower than by G₀W₀ in our tests."], "structure": {"cell": {"a": 6.252, "b": 6.559, "c": 10.789, "alpha": 82.72, "beta": 81.37, "gamma": 71.85}, "sites": [["Cr", "2i", 0.1635, 0.0998, 0.2452], ["H", "2i", 0.0544, 0.3125, 0.4682], ["H", "2i", 0.0728, 0.469, 0.7923], ["H", "2i", 0.2576, 0.5614, 0.6644], ["H", "2i", 0.2679, 0.4574, 0.1252], ["H", "2i", 0.4507, 0.2372, 0.3749], ["H", "2i", 0.5512, 0.2757, 0.1457], ["C", "2i", 0.0492, 0.2021, 0.0903], ["C", "2i", 0.0687, 0.0207, 0.7181], ["C", "2i", 0.0884, 0.3575, 0.3688], ["C", "2i", 0.0868, 0.5699, 0.7061], ["C", "2i", 0.2759, 0.9067, 0.379], ["C", "2i", 0.3202, 0.3133, 0.3141], ["C", "2i", 0.3761, 0.3375, 0.1852], ["C", "2i", 0.3807, 0.8952, 0.1548], ["O", "2i", 0.0238, 0.7492, 1.0044], ["O", "2i", 0.2192, 0.0906, 0.6899], ["O", "2i", 0.3434, 0.7685, 0.454], ["O", "2i", 0.4791, 0.23, 0.9013]], "relaxed_in": "r²SCAN+rVV10", "starting_structure": "a measured one from the Crystallography Open Database"}, "values": {"refractive_index_at_long_wavelengths": 1.9, "electronic_permittivity": 3.61, "refractive_index_at_589_nm": 1.97, "refractive_index_at_589_nm_by_polarisation": {"at 33° from b": 1.94, "at 29° from a": 1.95, "at 48° from c": 2.02}, "birefringence_at_long_wavelengths": 0.083, "birefringence_at_589_nm": 0.085, "abbe_number": 18, "onset_of_direct_absorption_at_1_per_μm_eV": 4.14, "onset_above_band_gap_eV": 0.01, "onset_of_direct_absorption_at_10_per_μm_eV": 4.55, "direct_absorption_at_589_nm_per_μm": 0, "efficiency_of_an_ideal_solar_cell_0.5_μm_thick_by_direct_absorption_percent": 0.0}, "ground_state": {"method": "r²SCAN+rVV10", "program": "dft", "energy_above_hull_meV_per_atom": 424, "magnetic_order": "none"}, "notes_on_the_results": {"notes": ["Every transition is moved up by 1.00 eV, which makes the least direct gap 4.14 eV, as in HSE06. That is also its band gap, to within 0.02 eV.", "The transition across r²SCAN+rVV10's least direct gap, at a point near k = (0.1, 0.06, −0.25), is forbidden or nearly so: its Kane energy 2|p|²/m is under 0.01 eV. The first transition at that point whose mean Kane energy is 1 eV or more lies 1.37 eV higher.", "Some polarisation reaches 1 per μm at 4.14 eV, and at 4.27 eV all of them do, a spread of 0.12 eV. The first polarisation lies at 27° from b and the last at 17° from c, 70° apart.", "Up to 11 eV, the mean ε₂, smoothed by 0.1 eV, has 7 peaks, of which the lowest in energy and the most prominent are 5.4 at 4.7 eV, 5.5 at 5.2 eV, 7.7 at 6.0 eV and 3.1 at 10.2 eV.", "The remaining notes are on the crystal's structure and ground state.", "Its volume ends 6% smaller than in the measured structure from which it began. The calculation leaves out thermal and zero-point expansion."]}, "run_times": {"this_property": ["HSE06 single point with band energies (38 atoms, 18 k-points, bands at 7 k-points): 27 s on 16 vCPUs (AMD EPYC).", "r²SCAN+rVV10 single point with independent-particle optics (38 atoms, 48 k-points, 183 bands, k·p interpolation between the k-points): 34 s on 16 vCPUs (AMD EPYC).", "r²SCAN+rVV10 single point with independent-particle optics (38 atoms, 48 k-points, 1 k-point for the optics, 65 empty bands): 27 s on 16 vCPUs (AMD EPYC).", "Together these used 23 vCPU-minutes."]}}